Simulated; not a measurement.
{"formula": "Ti5Ru6Ga", "space_group": "Immm", "property": "electric field gradients and quadrupole couplings", "method": {"name": "r²SCAN", "program": "dft", "known_error": "In our tests on 74 crystals, 83 quadrupole couplings of various elements lay typically 10% from the measured ones, and within 25% four times in five, though small ones can be far off."}, "notes": ["The gradients are for atoms at rest. Vzz is the tensor's principal value of largest size. A coupling is the size of eQVzz/h, for the isotope's tabulated quadrupole moment Q (Stone, IAEA, INDC(NDS)-0833, 2021). A site's number counts its element's sites in the structure's order."], "caution": "Some of these results are doubtful; see the notes after them.", "structure": {"cell": {"a": 4.316, "b": 6.12, "c": 12.939}, "sites": [["Ti", "2a", 0, 0, 0], ["Ti", "4i", 0, 0, 0.3393], ["Ti", "4j", 0.5, 0, 0.1684], ["Ru", "4h", 0, 0.2551, 0.5], ["Ru", "8l", 0, 0.248, 0.1683], ["Ga", "2d", 0.5, 0, 0.5]], "relaxed_in": "r²SCAN", "starting_structure": "a calculated one from the Alexandria database"}, "values": {"sites": {"Ti1": {"Vzz_1e21_V_per_m2": -2.0, "asymmetry": 0.8, "isotope": "49Ti", "quadrupole_coupling_size_MHz": 12.0, "highest_NQR_line_MHz": 2.39}, "Ti2": {"Vzz_1e21_V_per_m2": 0.96, "asymmetry": 0.86, "isotope": "49Ti", "quadrupole_coupling_size_MHz": 5.71, "highest_NQR_line_MHz": 1.13}, "Ti3": {"Vzz_1e21_V_per_m2": null}, "Ru1": {"Vzz_1e21_V_per_m2": 3.06, "asymmetry": 0.49, "isotope": "101Ru", "quadrupole_coupling_size_MHz": 34.1, "highest_NQR_line_MHz": 9.8}, "Ru2": {"Vzz_1e21_V_per_m2": -1.98, "asymmetry": 0.42, "isotope": "101Ru", "quadrupole_coupling_size_MHz": 22.0, "highest_NQR_line_MHz": 6.38}, "Ga": {"Vzz_1e21_V_per_m2": -0.22, "asymmetry": 0.36, "Vzz_axis": "along a", "isotope": "69Ga", "quadrupole_coupling_size_MHz": 0.916, "highest_NQR_line_MHz": 0.468}}}, "ground_state": {"method": "r²SCAN", "program": "dft", "energy_above_hull_meV_per_atom": 0, "magnetic_order": "none"}, "notes_on_the_results": {"notes": ["In 10²¹ V/m², Vzz comes out as −0.08 (asymmetry 0.97) at Ti3. That isn't given as a value, since it changes much with the k-points.", "At Ga, a coarser mesh of k-points changes the gradient by 14%.", "By Löwdin's projections, Ga's p orbital along the axis of Vzz holds 0.85 electrons, and the two across it 0.85 each on average. These counts move charge from anions to cations, so they compare only between sites with like neighbours, and to about 0.03 electron. In our tests an imbalance of under 0.2 electron followed the gradient poorly.", "At Ti1, Ti2, Ru1 and Ru2, a coarser mesh of k-points may change the gradient by up to a quarter, or by 0.04 × 10²¹ V/m² where it is small.", "Where the asymmetry is near 1, Vzz's sign and axis say little."]}, "run_times": {"this_property": ["r²SCAN single point with electric field gradients, 2 runs (12 atoms): 9 s (540 k-points) and 17 s (1,125 k-points) on 16 vCPUs (AMD EPYC).", "r²SCAN single point (12 atoms, 540 k-points): 14 s on 16 vCPUs (AMD EPYC).", "Together these used 11 vCPU-minutes."]}}